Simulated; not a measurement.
{"formula": "Bi7O5F11", "space_group": "C2", "property": "relaxed structure and ground state", "method": {"name": "LAK", "program": "VASP 6.6.1", "in_general": "The crystal is relaxed with density functional theory in VASP, a plane-wave PAW code, using LAK, a meta-GGA functional, with spin. DFT starts from a learned potential's guess (PET-MAD or PET-OMat) where that lies near the starting structure, and from the starting structure too where the guess goes far. A few collinear magnetic orders are tried wherever a moment survives, and the relaxation keeps the starting symmetry unless such an order lowers it. All this is at 0 K, for perfectly ordered crystals, without zero-point energy, spin–orbit coupling, a Hubbard U or long-range dispersion forces. VASP gives the energies, forces and stresses, and our own optimiser moves the atoms and the cell, with the stress corrected for the finite cutoff.", "caveats": ["Spin–orbit coupling, which is left out, may narrow this gap. In our tests on 266 insulators with bismuth, pooled over methods from PBE and r²SCAN to hybrids and G₀W₀, it took 0.45 eV off the gap in the median, and up to 1.7."]}, "structure": {"cell": {"a": 13.641, "b": 5.606, "c": 9.278, "beta": 96.08}, "sites": [["Bi", "2a", 0, 0, 0], ["Bi", "4c", 0.0695, 0.6062, 0.7129], ["Bi", "4c", 0.1252, 0.022, 0.4205], ["Bi", "4c", 0.1939, 0.593, 0.1388], ["O", "2b", 0, 0.8103, 0.5], ["O", "4c", 0.0577, 0.8205, 0.2259], ["O", "4c", 0.1079, 0.7302, 0.9502], ["F", "2b", 0, 0.304, 0.5], ["F", "4c", 0.0582, 0.3287, 0.2169], ["F", "4c", 0.1434, 0.9688, 0.692], ["F", "4c", 0.1769, 0.2423, 0.9795], ["F", "4c", 0.1908, 0.6582, 0.465], ["F", "4c", 0.2449, 0.9647, 0.2414]], "relaxed_in": "LAK", "starting_structure": "a measured one from the Crystallography Open Database", "before_relaxation": {"space_group": "C2", "cell": {"a": 13.524, "b": 5.529, "c": 9.189, "beta": 96.17}, "sites": [["Bi", "2a", 0, 0, 0], ["Bi", "4c", 0.0689, 0.6034, 0.7129], ["Bi", "4c", 0.1258, 0.0182, 0.4208], ["Bi", "4c", 0.1939, 0.5904, 0.1396], ["O", "2b", 0, 0.7394, 0.5], ["O", "4c", 0.076, 0.8084, 0.23], ["O", "4c", 0.101, 0.7234, 0.958], ["F", "2b", 0, 0.3204, 0.5], ["F", "4c", 0.053, 0.3134, 0.215], ["F", "4c", 0.141, 0.9934, 0.703], ["F", "4c", 0.181, 0.2354, 0.983], ["F", "4c", 0.195, 0.6744, 0.446], ["F", "4c", 0.245, 0.9864, 0.233]]}}, "values": {"volume_Å3_per_atom": 15.34, "density_g_per_cm3": 8.25, "formation_energy_eV_per_atom": -2.289, "band_gap_eV": 4.49, "least_direct_gap_eV": 4.52, "magnetic_order": "none"}, "measured": ["Measured at 293 K: a = 13.524 Å, b = 5.529 Å, c = 9.189 Å and β = 96.17° (European Journal of Solid State and Inorganic Chemistry 31, 943, 1994; COD 6000685). The relaxed volume is 3.3% larger. In the measured cell, the relaxed fractional coordinates put the farthest atom 0.39 Å from its measured place. One F atom's nearest neighbours in the measured crystal include O at 2.32 Å, and in the relaxed one those two lie 2.84 Å apart."], "notes_on_the_results": {"notes": ["Relaxed Bi₇O₅F₁₁: space group C2, 23 atoms in the primitive cell, 15.34 Å³ per atom, 8.25 g/cm³", "Neighbours: Bi1 has 4 O (2 at 2.19 and 2 at 2.38 Å) and 4 F (2 at 2.78 and 2 at 2.79 Å). Bi2 has 3 O (1 at 2.23, 1 at 2.31 and 1 at 2.39 Å) and 4 F at 2.29 to 2.70 Å [1 more F at 2.99 Å]. Bi3 has 2 O at 2.24 and 2.27 Å and 6 F at 2.25 to 2.73 Å. Bi4 has 2 O at 2.14 and 2.46 Å and 5 F at 2.33 to 2.67 Å [1 more F at 3.05 Å]. O1 and O2 have 4 Bi at 2.23 to 2.46 Å. O3 has 3 Bi (1 at 2.14, 1 at 2.19 and 1 at 2.31 Å). F1 and F2 have 4 Bi at 2.47 to 2.78 Å. F3 and F6 have 3 Bi at 2.29 to 2.67 Å. F4 has 3 Bi (1 at 2.33, 1 at 2.46 and 1 at 2.79 Å, the nearest two 123° apart). F5 has 2 Bi at 2.25 and 2.73 Å (131° apart). The shortest Bi–Bi distance is 3.62 Å.", "DFT ends in this structure both from the starting structure and from a learned potential's guess.", "Formation energy: −2.289 eV per atom, from rhombohedral Bi (space group R-3m), O₂ molecules and F₂ molecules.", "Magnetism: no moments survive from a start with parallel spins.", "Band gap (LAK): 4.49 eV, indirect, from a point near k = (0, 0.33, 0.5) to the zone-boundary point k = (1, 0, 0). The least direct gap is 4.52 eV, at the zone-boundary point k = (1, 0, 0). Spin–orbit coupling, which is left out, may narrow this gap. In our tests on 266 insulators with bismuth, pooled over methods from PBE and r²SCAN to hybrids and G₀W₀, it took 0.45 eV off the gap in the median, and up to 1.7. Here k is in the reciprocal axes of the conventional cell."]}, "run_times": {"this_calculation": ["The learned potential PET-MAD, first guess at the structure, which DFT may not use (23 atoms): 12 s on 4 vCPUs (AMD EPYC).", "VASP, LAK single point, 2 runs (23 atoms, 16 k-points, spin-polarised, light settings): 11 to 12 min each on 4 vCPUs (Intel Xeon).", "VASP, LAK single point (23 atoms, 72 k-points): 5.6 min on 16 vCPUs (AMD EPYC).", "The learned potential PET-OMat, finite-difference Hessian to precondition DFT's relaxation, 2 runs (23 atoms): 13 to 14 s each on 4 vCPUs (AMD EPYC).", "VASP, LAK relaxation, 2 runs (23 atoms): 11 min (16 k-points, 4 steps) and 14 min (12 k-points, 11 steps) on 16 vCPUs (AMD EPYC).", "VASP, LAK single point with band energies (23 atoms, 30 k-points, bands at 122 k-points): 22 min on 16 vCPUs (AMD EPYC).", "Together these used 16 vCPU-hours."]}}